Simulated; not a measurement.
{"formula": "CaLa2Co", "space_group": "R3m", "property": "electric field gradients and quadrupole couplings", "method": {"name": "r²SCAN", "program": "dft", "known_error": "In our tests on 74 crystals, none a known magnet or with a U, 83 quadrupole couplings lay typically 10% from the measured ones, but small ones can be far off, and in four salts with nearly degenerate d orbitals Fe's Mössbauer splittings were mostly 1.6 to 3 times too large."}, "notes": ["The gradients are those of the magnetic state, whose order, uneven filling of the orbitals or slight distortion can give a site a gradient or an asymmetry that the structure's symmetry forbids.", "The remaining notes are on the crystal's structure and ground state.", "r²SCAN puts the magnetic metals Cr, Fe and Co too low in energy beside many of their compounds, so one that has been made can seem unstable, most of all where that element is among its competing phases."], "caution": "Some of these results are doubtful; see the notes after them.", "structure": {"cell": {"a": 4.025, "c": 29.563}, "sites": [["Ca", "3a", 0, 0, 0], ["La", "3a", 0, 0, 0.2185], ["La", "3a", 0, 0, 0.4515], ["Co", "3a", 0, 0, 0.8358]], "relaxed_in": "r²SCAN", "starting_structure": "a calculated one from the Alexandria database"}, "values": {"sites": null}, "ground_state": {"method": "r²SCAN", "program": "dft", "energy_above_hull_meV_per_atom": 82, "magnetic_order": "ferromagnetic", "kind_of_order_is_decided_in_this_method": false}, "notes_on_the_results": {"notes": ["The gradients are for atoms at rest. Vzz is the tensor's principal value of largest size, in 10²¹ V/m², and η its asymmetry. C_Q is the size of eQVzz/h, for ⁵⁹Co, which has spin 7/2 and Q = +420 mb (Stone, IAEA, INDC(NDS)-0833, 2021). A site's number counts its element's sites in the structure's order. None is given as a value, since a gradient at Co didn't settle.", "The gradient at Co didn't settle, since its Vzz of about −0.69 changes by 0.23 on a coarser mesh of k-points.", "Vzz at other sites: Ca +0.40, La1 +0.17, La2 +0.12. Vzz at La is unsure, since it changes much with the k-points.", "At another element's site that isn't called unsure, a coarser mesh of k-points may change the gradient by up to a quarter, or by 0.04 × 10²¹ V/m² where it is small.", "The remaining notes are on the crystal's structure and ground state.", "The magnetic order is undecided, since a rougher run with opposed spins, which are slight within the atomic spheres, ended near or below parallel spins and wasn't followed up. DFT often gives a metal weak moments that the real one lacks, so this one's may not be real."]}, "run_times": {"this_property": ["r²SCAN single point with electric field gradients, 2 runs (4 atoms, spin-polarised): 2.1 min (3,200 k-points) and 20 min (8,464 k-points) on 16 vCPUs (AMD EPYC)."]}}